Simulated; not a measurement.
{"formula": "BaSrZnP2", "space_group": "Cmc2_1", "property": "lattice thermal conductivity", "of": {"temperature_K": 300}, "method": {"name": "the phonons' Boltzmann equation with three-phonon, four-phonon and isotope scattering, and wave-like tunnelling between branches, on forces from r²SCAN+rVV10", "program": "The DFT code, phono3py 4.13 and FourPhonon 1.3, with our own scripts for the force constants", "known_error": "In our test of r²SCAN near 300 K on 44 crystals that are bonded in three dimensions, it lay typically 13% above single crystals' measured values and 50% above polycrystals', and one in ten was off by a factor of 2."}, "notes": ["The crystal is taken as perfectly ordered, and any mixing of its elements on one kind of site, as in a solid solution, would usually lower the conductivity, and greatly if their masses differ widely.", "The conductivity is a mean over directions, for the perfect lattice as it is at 0 K, whether or not that survives to this temperature.", "The force constants were fitted to the forces in 142 randomly displaced supercells, with Born charges found by perturbation theory with r²SCAN.", "The strongest bonds set the cubic forces' share, which says little of a loosely held atom.", "The carriers' medians are weighted by the heat that each mode carries, and that of the free path needn't be the product of the other two. These medians follow whichever modes still carry the heat, so more scattering can raise them.", "The carriers' speed along a direction is only its part that way, and the figures that name no direction are of the mean.", "Branches are counted from the lowest at each wavevector.", "The phonons' mesh has 810 wavevectors, and a listed mode's share of the heat is that of all its equivalent wavevectors together. The modes nearest Γ also stand for the longer waves that the mesh misses, so their shares, and those of the lowest frequencies, depend on the mesh.", "Tunnelling between branches is in the conductivity, and is left out of the shares of the heat and of the medians.", "Wavevectors q are in the reciprocal axes of the conventional cell. After ≡ comes the shortest equivalent one."], "caution": "The crystal's structure or ground state is in some doubt; see the notes after the results.", "values": {"conductivity_W_per_m_K": 1.6, "conductivity_by_axis_W_per_m_K": {"a": 2.4, "b": 1.1, "c": 1.5}, "isotopically_pure_conductivity_W_per_m_K": 1.7, "conductivity_in_100_nm_grains_W_per_m_K": 1.2, "conductivity_by_axis_within_one_100_nm_grain_W_per_m_K": {"a": 1.7, "b": 0.83, "c": 1.2}, "frequency_below_which_heat_is_carried_in_100_nm_grains_cm-1": {"50%": 51, "90%": 149}, "percent_of_heat_by_the_lowest_three_branches_in_100_nm_grains": 67, "lattice_thermal_diffusivity_mm2_per_s": 1.1, "isochoric_heat_capacity_MJ_per_m3_K": 1.48, "heat_carriers": {"median_free_path_nm": 20, "median_speed_km_per_s": 2.2, "median_lifetime_ps": 8.9, "percent_of_heat_capacity_that_carries_half_the_heat": 0.77}, "heat_carriers_along_the_best_direction": {"median_speed_km_per_s": 2.0, "median_lifetime_ps": 9.0, "percent_of_heat_capacity_that_carries_half_the_heat": 0.43}, "heat_carriers_along_the_worst_direction": {"median_speed_km_per_s": 2.1, "median_lifetime_ps": 10, "percent_of_heat_capacity_that_carries_half_the_heat": 0.18}, "frequency_below_which_heat_is_carried_cm-1": {"50%": 43, "90%": 124}, "percent_of_heat_by_frequency_cm-1": {"0 to 20": 15, "20 to 40": 32, "40 to 60": 25, "60 to 80": 10, "80 to 100": 5, "100 to 120": 3, "120 to 140": 2, "140 to 160": 3, "160 to 180": 2, "over 180": 4}, "percent_of_heat_by_branch": {"1": 22, "2": 27, "3": 26, "4": 2, "5": 3, "6": 2, "7 to 30": 18}, "modes_that_carry_the_most_heat": [{"branch": 3, "at": "q = (1/15, 0, 0)", "equivalent_wavevectors": 2, "frequency_cm-1": 25, "speed_km_per_s": 4.7, "lifetime_ps": 56, "percent_of_heat": 5.4}, {"branch": 3, "at": "q = (1/15, 0, 1/9)", "equivalent_wavevectors": 4, "frequency_cm-1": 33, "speed_km_per_s": 4.5, "lifetime_ps": 21, "percent_of_heat": 3.1}, {"branch": 1, "at": "q = (1/15, 0, 0)", "equivalent_wavevectors": 2, "frequency_cm-1": 15, "speed_km_per_s": 2.8, "lifetime_ps": 85, "percent_of_heat": 2.9}, {"branch": 3, "at": "q = (1/15, 1/3, 1/9)", "equivalent_wavevectors": 8, "frequency_cm-1": 45, "speed_km_per_s": 4.3, "lifetime_ps": 10, "percent_of_heat": 2.8}, {"branch": 2, "at": "q = (0, 0, 1/9)", "equivalent_wavevectors": 2, "frequency_cm-1": 15, "speed_km_per_s": 2.9, "lifetime_ps": 74, "percent_of_heat": 2.5}, {"branch": 3, "at": "q = (1/15, 1/3, 0)", "equivalent_wavevectors": 4, "frequency_cm-1": 40, "speed_km_per_s": 4.5, "lifetime_ps": 12, "percent_of_heat": 2.1}, {"branch": 3, "at": "q = (0, 1/3, 1/9)", "equivalent_wavevectors": 4, "frequency_cm-1": 36, "speed_km_per_s": 4.1, "lifetime_ps": 14, "percent_of_heat": 2.1}, {"branch": 2, "at": "q = (1/15, 1/3, 0)", "equivalent_wavevectors": 4, "frequency_cm-1": 21, "speed_km_per_s": 2.5, "lifetime_ps": 32, "percent_of_heat": 1.8}], "heat_capacity_weighted_anharmonic_linewidth_percent_of_frequency": 3.0, "cubic_forces_at_classical_thermal_displacements_percent_of_harmonic": 18, "four_phonon_percent_of_heat_carrying_phonons_scattering": 13, "tunnelling_percent_of_conductivity": 9}, "structure": {"cell": {"a": 4.283, "b": 16.691, "c": 7.419}, "sites": [["Ba", "4a", 0, 0.2057, 0], ["Sr", "4a", 0, 0.0317, 0.3166], ["Zn", "4a", 0, 0.4109, 0.167], ["P", "4a", 0, 0.1582, 0.594], ["P", "4a", 0, 0.4436, 0.5218]], "relaxed_in": "r²SCAN+rVV10", "starting_structure": "a calculated one, made by putting other elements into a structure from the Materials Project or the Crystallography Open Database and relaxing it with the learned potential PET-OMat"}, "ground_state": {"method": "r²SCAN+rVV10", "program": "dft", "energy_above_hull_meV_per_atom": 0, "magnetic_order": "none"}, "notes_on_the_results": {"notes": ["The conductivity would be 16% higher without four-phonon scattering, and 1% lower in the relaxation-time approximation.", "Our own correction for the longest sound waves, which phono3py's mesh samples poorly, gives 12% of the conductivity.", "The grains' walls are taken to scatter every phonon. The conductivity in grains includes 0.14 W/(m K) of tunnelling, which was calculated again with the walls' scattering added to the modes' widths. The values by axis within one grain include tunnelling.", "Tunnelling isn't calculated again for the mean values without four-phonon scattering and with one isotope of each element, but is held at 0.14 W/(m K).", "By the fitted force constants, the lowest optical mode at Γ is 65 cm⁻¹, moving the atoms mostly along a, with 94% of its kinetic energy on Ba; and the lowest mode of the waves that double the cell, at q = (1, 0, 1/2) ≡ (0, 1, 1/2), is 37 cm⁻¹, with 50% of its kinetic energy on Ba, 26% on Zn and 14% on Sr. Under 40 cm⁻¹ the fit can be off by tens of cm⁻¹, and can hide a weak instability. A mode can be low because its atoms are heavy, so these shares needn't show which atom is held most loosely.", "A separate calculation of its harmonic spectrum, by frozen waves, found no imaginary mode at its own wavevectors.", "The remaining notes are on the crystal's structure and ground state.", "At its size, the gap in r²SCAN+rVV10 is typically 20 to 40% too narrow, by our tests, and can be under half the real one."]}, "run_times": {"this_property": ["Drawing of randomly displaced supercells: 1 s on 4 vCPUs (Intel Xeon).", "r²SCAN+rVV10 single point, 142 runs: from 6 s (30 atoms, 2×2×2 k-mesh) to 29 s (50 atoms, 18 k-points) on 16 vCPUs, summing to 30 min.", "r²SCAN+rVV10 single point, 4 runs (40 atoms, 4 k-points): 18 to 21 s each on 4 vCPUs (AMD EPYC), summing to 80 s.", "r²SCAN DFPT permittivity and Born charges with their ground state (10 atoms, 120 k-points, further k-points of its own for the field's response): 8.5 min on 4 vCPUs (AMD EPYC 7R13).", "phono3py and FourPhonon, phonon Boltzmann transport with three-phonon scattering and randomly sampled four-phonon processes, after a fit of force constants to given forces (10 atoms, 810 three-phonon q-points): 3.0 min on 16 vCPUs (AMD EPYC).", "Together these used 9.4 vCPU-hours."]}}